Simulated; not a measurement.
{"formula": "MgGa2Se4", "space_group": "I-42m", "property": "band gap under pressure", "method": {"name": "r²SCAN+rVV10, from cells of slightly less and more volume with the shape and atoms relaxed, at 0 K", "program": "dft", "known_error": "In our tests of r²SCAN on nine mostly stiff crystals without moments, the gap's dE/d ln V was on average 1.0 eV from the measured one and its dE/dP 7 meV per GPa, though a soft crystal's error per GPa can be many times that."}, "notes": ["The remaining notes are on the crystal's structure and ground state.", "The gap in r²SCAN+rVV10 is typically 20 to 30% too narrow, by our tests."], "caution": "The crystal's structure or ground state is in some doubt; see the notes after the results.", "structure": {"cell": {"a": 5.457, "c": 11.683}, "sites": [["Mg", "2a", 0, 0, 0], ["Ga", "4d", 0, 0.5, 0.25], ["Se", "8i", 0.2281, 0.2281, 0.375]], "relaxed_in": "r²SCAN+rVV10", "starting_structure": "a calculated one from the Alexandria database"}, "values": {"gap_slope_with_pressure_meV_per_GPa": 54.8, "gap_slope_with_log_volume_eV": -2.31, "least_direct_gap_slope_with_log_volume_eV": -2.18, "hydrostatic_bulk_modulus_GPa": 42.2}, "ground_state": {"method": "r²SCAN+rVV10", "program": "dft", "energy_above_hull_meV_per_atom": 17, "band_gap_eV": 1.69, "magnetic_order": "none"}, "notes_on_the_results": {"notes": ["With 2% less and more volume (steps of 0.02 in ln V), and the shape and atoms relaxed, the pressure changes by +0.88 and −0.81 GPa, which is a bulk modulus of 42.2 GPa. Each 1% of volume changes a by 0.24% and c by 0.52%.", "The r²SCAN+rVV10 gap changes by +45 meV when squeezed and by −48 meV when stretched, so dE/d ln V is −2.31 eV and dE/dP is 54.8 meV per GPa.", "The least direct gap changes by +42 meV when squeezed and by −45 meV when stretched, so its dE/d ln V is −2.18 eV and its dE/dP is 51.7 meV per GPa.", "The remaining notes are on the crystal's structure and ground state.", "The crystal lies 17 meV per atom above another structure of this formula, one built by analogy with a form of ZnGa₂Se₄, in space group I-4."]}, "run_times": {"this_property": ["r²SCAN+rVV10 relaxation in a fixed cell, 5 runs (7 atoms, 245 k-points): from 5 s to 14 s (both of those: 1 step) on 16 vCPUs, summing to 40 s.", "r²SCAN+rVV10 single point with band energies, 3 runs (7 atoms, 75 k-points, bands at 42 k-points): 11 to 17 s each on 4 vCPUs (Intel Xeon), summing to 40 s.", "Together these used 13 vCPU-minutes."]}}